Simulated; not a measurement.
{"formula": "MnO", "space_group": "Fm-3m", "property": "the electronic and static permittivities, Born charges and optical vibrations at Γ", "method": {"name": "the dielectric response, starting from the crystal as relaxed in r²SCAN+rVV10", "program": "our DFT code", "run_in": "PBEsol+U", "as_run": ["Perturbation theory here doesn't take r²SCAN+rVV10 with spin, so the crystal was relaxed again in PBEsol+U, with a U of 3.9 eV on Mn. Its cell is then 3.3% larger, and its gap on the k-mesh is 1.64 eV."], "in_general": "Perturbation theory gives the electronic permittivity and Born charges, without dispersion corrections. Where it can't take the ground state's functional, the crystal is relaxed in another. Harmonic vibrations give the ions' part. Against measurements, r²SCAN's electronic permittivity was typically 5% off (HSE06's 2%), at worst 31% high or 66% low, and the top frequency 3%. Across 120 crystals, r²SCAN's static permittivity was typically 4% off below 20, and 21% above. Our DFT code gives the electrons' response and force constants. A repeat uses VASP. Our own scripts take slopes where VASP gives only forces or Berry phases, impose symmetry and sum rules, find the modes, and apply Gonze and Lee's formulas.", "caveats": ["In our tests on other crystals, without a U, PBEsol's electronic permittivity was typically 10% above measurement, and more at narrow gaps."]}, "notes": ["Our DFT code calculated the response to a field and the vibrations at Γ by perturbation theory in PBEsol+U, for the relaxed crystal, in its magnetic order and averaged over that order's domains."], "values": {"electronic_permittivity": 5.21, "static_permittivity": 22.0, "refractive_index": 2.284, "birefringence": 0, "lowest_optical_vibration_at_Γ_in_cm⁻¹": 250, "highest_vibration_at_Γ_without_the_longitudinal_shift_in_cm⁻¹": 250, "highest_vibration_at_Γ_with_the_longitudinal_shift_in_cm⁻¹": 513}, "structure": {"cell": {"a": 4.399}, "sites": [["Mn", "4a", 0, 0, 0], ["O", "4b", 0.5, 0.5, 0.5]], "relaxed_in": "r²SCAN+rVV10", "starting_structure": "a measured one from the Crystallography Open Database"}, "notes_on_the_results": {"notes": ["Perturbation theory here doesn't take r²SCAN+rVV10 with spin, so the crystal was relaxed again in PBEsol+U, with a U of 3.9 eV on Mn. Its cell is then 3.3% larger, and its gap on the k-mesh is 1.64 eV. In our tests on other crystals, without a U, PBEsol's electronic permittivity was typically 10% above measurement, and more at narrow gaps.", "Electronic permittivity ε∞, with the ions held: 5.21. Well below the gap and above the vibrations, the mean gives a refractive index of 2.284.", "Born charges in e, as means over directions: Mn +2.41, O −2.41.", "Static permittivity, with the ions free and the cell held: 22.0. The ions' part comes from the vibration at 250 cm⁻¹, whose kinetic energy is 77% O and 23% Mn.", "Optical vibrations at Γ, without the longitudinal shift, in cm⁻¹: 250* (×3). Those marked * are infrared-active. With the field that a long polar wave brings, the highest frequency in any direction is 513 cm⁻¹."]}, "run_times": {"this_calculation": ["Our DFT code, PBEsol+U single point, 2 runs (4 atoms, spin-polarised): 2 s (256 k-points) and 4 s (864 k-points) on 4 vCPUs (Intel Xeon).", "Our DFT code, PBEsol+U relaxation (4 atoms, 256 k-points, spin-polarised, 5 steps): 5 s on 4 vCPUs (Intel Xeon).", "Our DFT code, PBEsol+U single point with band energies, 2 runs (4 atoms, 864 k-points, spin-polarised): 3 s (bands at 18 k-points) and 4 s (bands at 150 k-points) on 4 vCPUs (Intel Xeon).", "Our DFT code, PBEsol+U DFPT Γ-point phonons, permittivity and Born charges with their ground state (4 atoms, 432 k-points, 576-point k-mesh for the field's response in a reduced basis, spin-polarised): 80 s on 4 vCPUs (AMD EPYC).", "Together these used 6.5 vCPU-minutes."]}}